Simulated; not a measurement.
{"material": "amorphous SiO₂/largely crystalline HfO₂ with an oxide layer of 75% Lu and 25% Ba", "family": "dipole layers between amorphous silica and largely crystalline hafnia", "design": {"dopant": "Lu", "codopant": "Ba", "share": 25}, "added_cations_1e14_per_cm2": {"Ba": 1.81, "Lu": 5.44}, "method": "Learned potentials made this structure. NEP89 quenched the two films, and PET-MAD relaxed them, and then, with every mass set to 25 u, melted the middle of the stack at 5000 K, held it at 3200 K for 4.5 ps, cooled it to 1400 K in 9 ps and then to 100 K, and relaxed it. r²SCAN at 500 eV (PAW, Γ point, dipole correction) then relaxed it for up to 12 steps, towards 0.12 eV/Å. Atoms tagged 0 stayed where the potentials put them, and those tagged 2 moved as one body. The undoped stacks' and crystalline oxides' values were calculated beforehand in the DFT code, with the same PAW files. A threshold shift is the vacuum step of a blank, which is the same stack with a layer of HfO₂, less this stack's.", "check_against_measurements": "This method missed its check: for six elements, differences between mean shifts were 0.32 V off, where 0.25 was allowed and predicting no change gives 0.44. That supports a large change's direction, and not its size. The other quantities are unchecked. No measured shift was compared for Ba. No measured shift was compared for Lu.", "limits": "There is no silicon channel, gate metal or fixed charge, and the layer was put at the interface by hand. The potentials have no explicit long-range electrostatics. PET-MAD's energies favour large dipoles more than r²SCAN's do, so it probably exaggerates differences between layers. The slab's free faces can set its gap. The melt's height is fixed by an assumed volume for each oxide, which the added thickness mostly repeats.", "note": "This is one small glass. Its step scatters from glass to glass by 0.6 to 1.2 V, depending on the layer, so only the mean of many is a prediction. A state's shares are as the DFT code divides it among the atoms, and another division would give other shares.", "zero_of_the_shifts": "The blank only adds HfO₂ to HfO₂, which should shift nothing, yet its vacuum step lies 0.26 ± 0.05 V from that of the stack with no layer, for an unknown cause. So the zero of these shifts is unsure by about that much, and those from the blank were mostly more negative than the measured ones.", "threshold_shift_of_all_cells_V": {"mean": -0.548, "standard_error": 0.073, "cells": 128, "mean_from_the_stack_with_no_layer": -0.284}, "r2SCAN": {"vacuum_step_hafnia_less_silica_eV": -2.755, "slab_gap_eV": 2.849, "highest_filled_state_shares": {"O": 0.85, "Si": 0.04, "Hf": 0.0, "Lu": 0.11, "Ba": 0.0}, "lowest_empty_state_shares": {"O": 0.46, "Si": 0.0, "Hf": 0.54, "Lu": 0.0, "Ba": 0.0}, "threshold_shift_V": 0.894, "largest_force_left_eV_per_angstrom": 0.45, "dopants": {"Ba": {"effective_coordination_number": 6.88, "oxygen_bond_angstrom": 2.794, "share_of_its_oxygens_on_Si": 0.73, "share_of_its_oxygens_on_Hf": 0.53}, "Lu": {"effective_coordination_number": 4.42, "oxygen_bond_angstrom": 2.163, "share_of_its_oxygens_on_Si": 0.73, "share_of_its_oxygens_on_Hf": 0.32}}, "Si_O_Si_bridges": 38, "oxygens_on_one_Si": 20, "O_O_bonds": 0}, "structure_from_the_learned_potentials": {"cell_angstrom": [10.5, 10.5, 29.0], "elements": "O O O O Si O Si O O O O O Si O O Si Si Si O Si Si O O O Si O Si O O Si O O O Si O O O O O Si Si O O Si O O O O O Si Si O O O O O O Si Si O Si O O O Si Si O O Si O O Si O Hf Hf O O O O O O O O O O O O Hf O O Hf Hf O O O Hf Hf O O Hf O Hf Hf O Hf Hf Hf Hf O O Hf O Hf O O O O O O O O O O Hf O O O O Hf Hf Hf Hf O O O O Hf O Hf O O Hf O O O Lu O O Lu O O O O O Ba Lu Lu O O Lu O Lu Ba", "tags": "0100111100100001010001101111000100100000111011001000101111110001101011012121122222111221122212221112111211211122221211112111212221121222222121111111111111111111111", "positions_angstrom": [[7.958, 3.794, 7.534], [6.127, 8.435, 9.894], [5.118, 6.359, 5.233], [9.864, 5.05, 5.983], [3.521, 10.335, 10.18], [0.859, 2.928, 9.748], [3.676, 5.33, 10.109], [8.732, 3.902, 14.378], [9.252, 0.925, 7.685], [0.346, 1.408, 5.552], [5.091, 3.945, 14.24], [6.62, 9.999, 7.547], [1.799, 3.466, 8.496], [5.679, 4.941, 7.322], [5.818, 0.955, 5.374], [3.459, 6.471, 15.979], [1.825, 1.175, 6.229], [6.413, 6.926, 10.492], [1.164, 7.209, 6.44], [4.845, 2.131, 5.925], [5.746, 4.946, 5.69], [6.339, 3.399, 9.573], [10.21, 9.308, 17.178], [1.703, 10.051, 6.235], [1.995, 1.46, 13.379], [0.278, 7.749, 10.154], [10.077, 5.266, 17.072], [8.274, 6.505, 14.645], [5.318, 7.782, 7.563], [0.31, 5.913, 7.014], [3.46, 8.271, 5.888], [1.973, 10.418, 14.0], [8.858, 8.914, 8.714], [5.643, 9.071, 8.496], [2.548, 9.022, 10.789], [2.117, 8.838, 8.314], [7.311, 4.863, 5.225], [4.976, 3.59, 5.173], [1.847, 2.175, 7.517], [2.095, 8.552, 6.715], [9.307, 7.474, 9.289], [1.211, 1.366, 11.945], [7.757, 0.541, 9.938], [9.296, 1.217, 6.055], [4.902, 6.693, 15.249], [3.202, 4.056, 9.16], [4.357, 10.012, 8.814], [9.771, 6.56, 8.04], [5.189, 5.943, 9.896], [6.4, 3.652, 8.006], [5.002, 7.804, 5.963], [8.697, 2.614, 5.479], [8.041, 6.752, 10.043], [8.28, 0.032, 5.506], [10.347, 0.353, 9.948], [4.526, 0.421, 11.223], [2.634, 6.568, 9.709], [8.976, 0.061, 9.053], [9.35, 5.388, 14.208], [3.429, 4.913, 11.677], [6.719, 10.214, 5.91], [3.318, 1.574, 5.652], [5.481, 2.404, 7.435], [10.358, 5.68, 12.981], [1.014, 1.402, 10.326], [8.514, 4.124, 6.037], [2.403, 0.884, 9.708], [6.064, 8.851, 5.285], [5.107, 2.376, 13.749], [6.22, 6.791, 12.067], [1.253, 4.799, 7.747], [1.866, 7.973, 9.68], [6.261, 2.535, 22.003], [7.718, 10.42, 20.126], [7.726, 2.532, 23.396], [7.642, 8.39, 19.671], [2.702, 4.64, 19.85], [1.008, 6.035, 22.006], [1.009, 9.54, 22.003], [1.011, 2.538, 22.013], [8.984, 9.548, 21.805], [3.772, 7.789, 23.762], [7.662, 1.93, 19.654], [3.792, 2.332, 18.74], [4.646, 9.507, 18.025], [6.578, 4.28, 23.825], [3.735, 9.549, 21.807], [0.642, 0.307, 18.47], [2.636, 6.987, 13.079], [3.771, 4.287, 23.773], [5.148, 7.783, 22.296], [7.731, 6.032, 23.395], [0.931, 5.509, 17.86], [1.334, 7.788, 23.815], [8.987, 2.536, 21.814], [5.142, 0.785, 22.295], [9.301, 3.02, 19.373], [0.978, 0.998, 16.528], [3.492, 2.092, 13.348], [10.392, 0.788, 22.298], [5.525, 0.664, 20.248], [6.272, 8.473, 18.094], [3.401, 9.348, 19.556], [6.584, 7.783, 23.821], [4.388, 6.03, 19.437], [6.672, 0.661, 16.355], [7.731, 9.537, 23.392], [2.365, 2.621, 19.998], [2.151, 0.527, 20.013], [6.343, 6.454, 18.496], [2.481, 6.035, 23.392], [6.258, 9.534, 22.006], [2.479, 2.536, 23.4], [9.018, 4.287, 23.769], [5.284, 4.304, 20.154], [1.327, 0.785, 23.824], [2.084, 9.53, 18.005], [8.977, 6.416, 17.541], [0.028, 4.362, 20.284], [6.186, 2.403, 17.387], [9.018, 0.784, 23.77], [2.652, 7.418, 19.61], [8.022, 4.529, 19.438], [8.34, 6.462, 19.624], [6.575, 0.785, 23.821], [7.225, 10.367, 18.235], [3.769, 0.788, 23.769], [1.33, 4.289, 23.827], [10.396, 7.788, 22.293], [5.753, 2.499, 19.317], [1.377, 9.44, 15.978], [10.395, 4.285, 22.301], [6.951, 8.945, 16.236], [8.985, 6.038, 21.809], [9.023, 7.789, 23.762], [3.738, 6.033, 21.809], [2.48, 9.54, 23.39], [3.736, 2.54, 21.814], [5.143, 4.282, 22.3], [10.192, 7.334, 20.098], [6.259, 6.031, 22.01], [1.23, 6.046, 19.71], [4.995, 7.902, 20.152], [6.217, 2.167, 12.65], [3.861, 5.876, 17.491], [6.204, 1.648, 10.691], [1.172, 2.635, 14.194], [10.446, 5.397, 15.512], [8.91, 8.157, 15.862], [0.773, 2.382, 18.787], [9.484, 3.723, 17.296], [8.369, 1.046, 15.625], [2.752, 5.225, 15.151], [5.294, 1.368, 15.051], [3.136, 2.912, 16.314], [4.748, 5.964, 13.252], [9.865, 2.449, 15.451], [2.554, 7.819, 15.968], [0.109, 8.608, 14.587], [1.381, 8.53, 12.866], [9.721, 0.603, 19.964], [1.81, 4.998, 13.256], [6.676, 4.886, 16.194]]}, "structure_after_r2SCAN": {"cell_angstrom": [10.5, 10.5, 29.0], "elements": "O O O O Si O Si O O O O O Si O O Si Si Si O Si Si O O O Si O Si O O Si O O O Si O O O O O Si Si O O Si O O O O O Si Si O O O O O O Si Si O Si O O O Si Si O O Si O O Si O Hf Hf O O O O O O O O O O O O Hf O O Hf Hf O O O Hf Hf O O Hf O Hf Hf O Hf Hf Hf Hf O O Hf O Hf O O O O O O O O O O Hf O O O O Hf Hf Hf Hf O O O O Hf O Hf O O Hf O O O Lu O O Lu O O O O O Ba Lu Lu O O Lu O Lu Ba", "tags": "0100111100100001010001101111000100100000111011001000101111110001101011012121122222111221122212221112111211211122221211112111212221121222222121111111111111111111111", "positions_angstrom": [[7.958, 3.794, 7.534], [6.155, 8.453, 9.886], [5.118, 6.359, 5.233], [9.864, 5.05, 5.983], [3.524, 10.359, 10.177], [0.832, 2.946, 9.717], [3.659, 5.365, 10.125], [9.18, 4.68, 14.098], [9.252, 0.925, 7.685], [0.346, 1.408, 5.552], [5.271, 4.299, 14.104], [6.62, 9.999, 7.547], [1.799, 3.466, 8.496], [5.679, 4.941, 7.322], [5.818, 0.955, 5.374], [3.618, 6.986, 15.823], [1.825, 1.175, 6.229], [6.492, 6.968, 10.484], [1.164, 7.209, 6.44], [4.845, 2.131, 5.925], [5.746, 4.946, 5.69], [6.326, 3.441, 9.575], [10.498, 10.045, 17.144], [1.703, 10.051, 6.235], [2.177, 1.855, 13.24], [0.287, 7.768, 10.115], [10.37, 6.015, 16.909], [8.483, 7.252, 14.59], [5.318, 7.782, 7.563], [0.31, 5.913, 7.014], [3.46, 8.271, 5.888], [2.194, 10.919, 14.046], [8.858, 8.914, 8.714], [5.643, 9.071, 8.496], [2.529, 9.068, 10.774], [2.117, 8.838, 8.314], [7.311, 4.863, 5.225], [4.976, 3.59, 5.173], [1.847, 2.175, 7.517], [2.095, 8.552, 6.715], [9.332, 7.484, 9.273], [1.282, 1.504, 11.911], [7.775, 0.544, 9.926], [9.296, 1.217, 6.055], [5.02, 7.118, 15.008], [3.195, 4.073, 9.196], [4.357, 10.012, 8.814], [9.771, 6.56, 8.04], [5.193, 5.978, 10.039], [6.4, 3.652, 8.006], [5.002, 7.804, 5.963], [8.697, 2.614, 5.479], [8.076, 6.738, 10.005], [8.28, 0.032, 5.506], [10.364, 0.364, 9.964], [4.521, 0.427, 11.242], [2.646, 6.602, 9.694], [8.997, 0.059, 9.05], [9.607, 6.235, 14.087], [3.359, 5.028, 11.704], [6.719, 10.214, 5.91], [3.318, 1.574, 5.652], [5.481, 2.404, 7.435], [10.65, 6.695, 12.914], [1.024, 1.436, 10.304], [8.514, 4.124, 6.037], [2.415, 0.914, 9.688], [6.064, 8.851, 5.285], [5.268, 2.733, 13.606], [6.454, 6.939, 12.071], [1.253, 4.799, 7.747], [1.863, 7.997, 9.674], [6.564, 3.42, 21.815], [8.061, 11.253, 19.959], [8.029, 3.418, 23.208], [7.932, 9.152, 19.604], [2.945, 5.503, 19.766], [1.311, 6.921, 21.818], [1.312, 10.425, 21.815], [1.314, 3.424, 21.825], [9.287, 10.434, 21.617], [4.075, 8.674, 23.574], [8.003, 2.719, 19.424], [4.145, 3.23, 18.602], [5.013, 10.477, 17.888], [6.881, 5.166, 23.637], [4.038, 10.435, 21.618], [0.936, 1.096, 18.277], [2.836, 7.254, 13.01], [4.074, 5.172, 23.584], [5.451, 8.669, 22.108], [8.034, 6.918, 23.206], [1.217, 6.281, 17.698], [1.636, 8.673, 23.627], [9.29, 3.422, 21.626], [5.445, 1.671, 22.107], [9.624, 3.839, 19.194], [1.119, 1.753, 16.362], [3.684, 2.441, 13.15], [10.695, 1.674, 22.11], [5.877, 1.555, 20.072], [6.542, 9.273, 18.057], [3.715, 10.226, 19.355], [6.887, 8.669, 23.633], [4.649, 6.852, 19.266], [6.896, 1.322, 16.235], [8.034, 10.422, 23.204], [2.687, 3.475, 19.812], [2.488, 1.369, 19.817], [6.622, 7.247, 18.36], [2.784, 6.921, 23.204], [6.561, 10.42, 21.818], [2.782, 3.422, 23.212], [9.321, 5.173, 23.581], [5.558, 5.168, 19.998], [1.63, 1.671, 23.636], [2.448, 10.389, 17.767], [9.275, 7.155, 17.423], [0.233, 5.285, 20.091], [6.467, 3.132, 17.204], [9.321, 1.67, 23.582], [2.946, 8.285, 19.395], [8.24, 5.284, 19.258], [8.624, 7.23, 19.483], [6.878, 1.671, 23.633], [7.639, 11.083, 18.082], [4.072, 1.674, 23.58], [1.633, 5.175, 23.639], [10.699, 8.674, 22.105], [6.121, 3.386, 19.136], [1.642, 10.046, 15.834], [10.698, 5.17, 22.113], [7.135, 9.644, 16.152], [9.288, 6.924, 21.621], [9.326, 8.675, 23.574], [4.041, 6.918, 21.621], [2.782, 10.425, 23.202], [4.038, 3.426, 21.626], [5.446, 5.167, 22.112], [10.493, 8.201, 19.931], [6.562, 6.917, 21.822], [1.512, 6.927, 19.504], [5.28, 8.779, 19.946], [6.388, 2.404, 12.554], [4.116, 6.596, 17.369], [6.202, 1.658, 10.653], [1.378, 3.144, 13.937], [10.723, 6.207, 15.352], [9.127, 8.898, 15.862], [1.096, 3.219, 18.623], [9.77, 4.478, 17.105], [8.556, 1.754, 15.428], [2.896, 5.644, 15.168], [5.422, 1.814, 14.977], [3.457, 3.309, 16.148], [4.821, 6.225, 13.078], [10.108, 3.091, 15.261], [2.718, 8.345, 15.796], [0.275, 9.189, 14.588], [1.407, 8.644, 12.832], [10.07, 1.479, 19.835], [1.863, 5.374, 13.29], [6.887, 5.614, 15.999]]}, "run_times": ["melt and quench of 2 cells with the learned potential PET-MAD, 64 runs (163 atoms): 1,997 to 6,034 s each on 4 vCPUs (AMD EPYC, Intel Xeon).", "r²SCAN relaxation, 128 runs (163 atoms): 150 to 2,032 s each on 16 vCPUs (AMD EPYC, Intel Xeon).", "HSE06 single point, 4 runs (163 atoms): 460 to 1,134 s each on 16 vCPUs (AMD EPYC, Intel Xeon)."]}